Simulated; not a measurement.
{"formula": "CoPtO2", "space_group": "R-3m", "property": "vacancy", "of": {"defect": "Co vacancy", "charge": 0}, "method": {"name": "r²SCAN+U (U = 2.3 eV on Co) supercell, relaxed in a fixed cell", "program": "dft"}, "notes": ["The values leave out spin–orbit coupling."], "caution": "The crystal's structure or ground state is in some doubt; see the notes after the results.", "values": {"formation_energy_with_its_atom_put_in_its_element_eV": null, "element_as": null, "change_of_net_moment_muB": null}, "structure": {"cell": {"a": 2.825, "c": 17.808}, "sites": [["Co", "3a", 0, 0, 0], ["Pt", "3b", 0, 0, 0.5], ["O", "6c", 0, 0, 0.3879]], "relaxed_in": "r²SCAN+U (U = 2.3 eV on Co)", "starting_structure": "a calculated one from the Materials Project"}, "ground_state": {"method": "r²SCAN+U", "program": "dft", "energy_above_hull_meV_per_atom": 0, "magnetic_order": "none"}, "notes_on_the_results": {"notes": ["Its energy isn't settled. The electrons or holes that it frees crowd the bands of so small a supercell, which can make its energy far too high. In a supercell of 72 atoms that repeats every 9.3 Å, the calculation gave 3.25 eV for the vacancy, against Co's fitted energy. A lone vacancy's energy in this crystal may be very different, so nothing here counts as a value. A learned potential (PET-OMat) gave DFT its first guess.", "The remaining notes are on the crystal's structure and ground state.", "The crystal comes out as a metal with its U, which suits insulators: a U favours moments, and an order of charges or orbitals that would open a gap can be missed."]}, "run_times": {"this_property": ["The learned potential PET-OMat, relaxations of a supercell with a vacancy (71 atoms, 1 defect position): 26 s on 16 vCPUs (Intel Xeon).", "r²SCAN+U relaxation in a fixed cell, 2 runs (3×3×3 k-mesh, 4 steps): 8.9 min (71 atoms) and 9.2 min (72 atoms) on 16 vCPUs.", "r²SCAN+U single point, 4 runs: from 27 s (4 atoms, 4,410 k-points) to 7.0 min (71 atoms, 3×3×3 k-mesh, spin-polarised) on 16 vCPUs, summing to 13 min.", "r²SCAN+U single point (4 atoms, 486 k-points): 17 s on 4 vCPUs (AMD EPYC).", "r²SCAN+U single point (71 atoms, 245 k-points): 6.5 min on 32 vCPUs (AMD EPYC).", "Together these used 12 vCPU-hours.", "Its runs, timed or not, include those on the perfect crystal, but not any shared ones behind its element's energy."]}}